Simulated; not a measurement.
{"formula": "CuAl2Se3I", "space_group": "Cm", "property": "Bader charges", "method": {"name": "r²SCAN+rVV10, with Bader's analysis of the density", "program": "our DFT code", "known_error": "In our tests on over 100 crystals, our DFT code's and VASP's mean charges of an element differed by 0.01 e in the median, and by about 0.3 e at most, in perchlorates, where our DFT code's match a calculation with all the electrons."}, "notes": ["Sites are numbered by element in the order of the structure's list, and are given only where an element's atoms differ by 0.05 e or more.", "A Bader charge is not an oxidation state: in a salt it's usually smaller, and in an alloy it also counts how the atoms share the space.", "Our own script averages the atoms' charges, and gives any maximum of the density on a bond between two like atoms of a non-metal or metalloid to those atoms.", "The values leave out spin–orbit coupling.", "The remaining notes are on the crystal's structure and ground state.", "r²SCAN binds monovalent Cu in halides too weakly against divalent Cu and the metal, by 0.3 to 0.5 eV for each Cu atom in our tests against measurement. So it makes the real CuCl, CuBr and CuI unstable, and halides with less Cu too stable.", "r²SCAN+rVV10 puts Cu's and Ag's filled d levels too high, so such a compound's gap is typically 0.6 to 1.1 eV too narrow, and can close."], "structure": {"cell": {"a": 13.094, "b": 3.881, "c": 6.955, "beta": 99.37}, "sites": [["Cu", "2a", 0, 0, 0], ["Al", "2a", 0.2611, 0, 0.7373], ["Al", "2a", 0.5081, 0, 0.4961], ["Se", "2a", 0.4456, 0, 0.8045], ["Se", "2a", 0.6977, 0, 0.5432], ["Se", "2a", 0.9467, 0, 0.3136], ["I", "2a", 0.2029, 0, 0.0661]], "relaxed_in": "r²SCAN+rVV10", "starting_structure": "a calculated one, made by putting other elements into a structure from the Materials Project or the Crystallography Open Database and relaxing it with the learned potential PET-OMat"}, "values": {"mean_charges_e": {"Cu": 0.41, "Al": 2.2, "Se": -1.39, "I": -0.65}, "charges_of_unlike_sites_e": {"Se1": -1.32, "Se2": -1.5, "Se3": -1.34}, "mean_basin_volumes_Å3": {"Cu": 15.5, "Al": 6.5, "Se": 34.8, "I": 41.4}}, "ground_state": {"method": "r²SCAN+rVV10", "program": "our DFT code", "energy_above_hull_meV_per_atom": 28, "magnetic_order": "none"}, "run_times": {"this_property": ["Our DFT code, r²SCAN+rVV10 single point with Bader charges (7 atoms, 240 k-points): 71 s on 4 vCPUs (Intel Xeon)."]}}